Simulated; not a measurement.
{"material": "amorphous Zr₆₇Ti₁₇Hf₁₆ oxide", "family": "optical oxide films and glasses", "design": {"base": "Zr", "second": "Ti", "second_percent": 17, "third": "Hf", "third_percent": 16, "fourth": null, "fourth_percent": 0}, "nominal_atomic_percent": {"Hf": 5.33, "O": 66.67, "Ti": 5.67, "Zr": 22.33}, "method": "The learned potential PET-MAD-S 1.6 cooled 6 melts of about 100 atoms (starting temperature 3700 to 4200 K) at 80 to 91 K/ps, with its pressure corrected to DFT's, to 45% of their starting temperature, and then to 300 K in a few ps. r²SCAN+rVV10 then relaxed each glass's atoms and volume at 0 K. Springs kept the hot anions from pairing. So fast a quench leaves more disorder than a real glass has, and the composition may really crystallise or unmix. VASP then calculated the cells in r²SCAN+rVV10 at one k-point, without spin. A cell counts as relaxed if no force is over 0.15 eV/Å. A learned potential proposes how the ions follow a strain or a field, and directions in which it slides are pinned. That can leave one cell's modulus a fifth too high. The moduli are Voigt's averages, an upper bound. Neighbours are counted within 1.32 times the cation's usual distance to its three nearest anions, and their means are over the cations. The mean bond length averages each kind of bond's median. The formation energy is from the elements' crystals and molecules, whose runs had their own cutoff and k-meshes, with no correction. The electrons' responses are plain r²SCAN's. The spectrum is of independent electrons on a finer mesh, with the empty bands raised by HSE06's shift. Tauc's line is fitted where α is 30,000 to 200,000 per cm, and no gap is given where it ends well below the cells' lowest transitions. The index is at 633 nm, from ε∞ in a finite field, with that spectrum's dispersion.", "check_against_measurements": {"summary": "Against measurements on dense films and bulk glasses of oxides and oxynitrides, this method's mean error, and its root-mean-square error in a change, were: density 1% low and 5% (45 cases); Young's modulus 18% low and 21% (29 cases); index 1% high and 3% (34 cases); dielectric constant κ 3% low and 37% (76 cases); Tauc gap 13% low and 23% (31 cases, and 1 with no value). Over amorphous materials of all sorts, they were 1% high and 2% for 50 bond lengths, and 1% high and 13% for 53 coordination numbers. No formation energy or thermal conductivity was compared.", "properties": {"density": {"bar": "met", "least_change_taken_as_resolved": "12%"}, "Young's modulus": {"bar": "missed, with an error in a change of 21% (23% among films), against a bar of 11% and 64% for predicting no change", "least_change_taken_as_resolved": "26%"}, "refractive index": {"bar": "missed, with an error in a change of 4.1% among films, against a bar of 3.5% and 19% for predicting no change", "least_change_taken_as_resolved": "7%"}, "dielectric constant κ": {"bar": "missed, with an error in a change of 37% (45% among films), against a bar of 15% and 90% for predicting no change", "least_change_taken_as_resolved": "57%"}, "Tauc gap": {"bar": "missed, with an error in a change of 23%, against a bar of 9% and 39% for predicting no change", "least_change_taken_as_resolved": "26%"}, "mean bond length": {"bar": "missed, with an error in a change of 2.7% among films, against a bar of 2% and 22% for predicting no change", "least_change_taken_as_resolved": "4%"}, "mean coordination number": {"bar": "missed, with an error in a change of 13% (15% among films), against a bar of 10% and 69% for predicting no change", "least_change_taken_as_resolved": "17%"}}}, "known_limit": "In the comparison with measurements, five of nine films with much La or Zr had a calculated κ of 1.6 to 1.8 times the measured one, though two of LaLuO₃ had a third too little. So a rise in κ that comes from adding either may not be real.", "density_g_per_cm3": {"mean": 5.914, "standard_error": 0.096, "cells": 6}, "youngs_modulus_gpa": {"mean": 141.456, "standard_error": 6.106, "cells": 6}, "refractive_index": {"mean": 2.201, "standard_error": 0.017, "cells": 4}, "static_dielectric_constant": {"mean": 22.292, "standard_error": 0.72, "cells": 4}, "tauc_gap_ev": {"mean": 4.422, "standard_error": 0.074, "cells": 4}, "mean_coordination": {"mean": 6.42, "standard_error": 0.052, "cells": 6}, "mean_bond_length_angstrom": {"mean": 2.102, "standard_error": 0.004, "cells": 6}, "formation_energy_ev_per_atom": {"mean": -3.611, "standard_error": 0.007, "cells": 6}, "reuss_lower_bound_on_youngs_modulus_gpa": 127.443, "neighbours": {"Hf": {"O": {"number": 6.812, "median_distance_angstrom": 2.127}}, "O": {"Hf": {"number": 0.545, "median_distance_angstrom": 2.127}, "Ti": {"number": 0.46, "median_distance_angstrom": 1.927}, "Zr": {"number": 2.205, "median_distance_angstrom": 2.133}}, "Ti": {"O": {"number": 5.412, "median_distance_angstrom": 1.927}}, "Zr": {"O": {"number": 6.582, "median_distance_angstrom": 2.133}}}, "spectrum": {"note": "Near and below the gap it includes the defect states that so fast a quench leaves.", "photon_energy_ev": [3.4, 3.9, 4.4, 4.9, 5.4, 5.9, 6.4, 6.9, 7.4], "epsilon_2": [0.0, 0.0, 0.007, 0.294, 1.071, 2.021, 3.228, 4.381, 5.394]}, "notes_on_the_results": {"remarks": ["HSE06's highest filled and lowest empty levels at Γ, which may be a defect's, lie 4.79, 4.26, 4.45, 4.13 eV apart in the cells. It puts the six levels on each side of the gap 1.22 eV further apart, on average, than r²SCAN does.", "Tauc's line is fitted to the cells' mean r²SCAN spectrum of independent electrons, raised by that much, where α is 30,000 to 200,000 cm⁻¹. α first reaches 10,000 cm⁻¹ at 4.75 eV and 100,000 cm⁻¹ at 5.40 eV.", "The cells' own indices are 2.197, 2.236, 2.154, 2.216, and those cells' mean density is 5.861 g/cm³."]}, "run_times": ["melt and quench on the learned potential PET-MAD-S 1.6 (with VASP's single points, to correct its pressure), 6 runs (99 to 102 atoms): 5,567 to 6,886 s each on 4 vCPUs (AMD EPYC).", "r²SCAN+rVV10 relaxation in VASP, 6 runs (99 to 102 atoms): 403 to 1,859 s each on 16 vCPUs (AMD EPYC, Intel Xeon).", "r²SCAN response to a field in VASP, 4 runs (99 to 102 atoms): 1,447 to 2,183 s each on 16 vCPUs (AMD EPYC, Intel Xeon).", "r²SCAN+rVV10 force constants in VASP, 4 runs (99 to 102 atoms): 548 to 839 s each on 16 vCPUs (AMD EPYC).", "r²SCAN+rVV10 elastic constants in VASP, 6 runs (99 to 102 atoms): 1,043 to 1,610 s each on 16 vCPUs (AMD EPYC).", "HSE06 levels in VASP, 4 runs (99 to 102 atoms): 196 to 417 s each on 16 vCPUs (AMD EPYC).", "r²SCAN optical spectrum in VASP, 4 runs (99 to 102 atoms): 546 to 1,205 s each on 16 vCPUs (AMD EPYC, Intel Xeon)."]}